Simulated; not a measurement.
{"formula": "Tl3Sm3NpS8", "space_group": "R-3m", "property": "effective masses", "method": {"name": "r²SCAN+rVV10 without spin–orbit coupling or phonons, as the bare bands' conductivity masses, averaged over each edge's carriers at 300 K", "program": "Our DFT code and BoltzTraP2 26.3.1", "known_error": "We have no test on magnets or on bands as narrow as its electrons', whose masses depend strongly on the functional, and whose real carriers often hop as small polarons."}, "notes": ["A carrier's mass is the harmonic mean over directions.", "The distance to the next band is the least at one k-point, among the states within 0.1 eV of the edge.", "The masses are averaged over magnetic domains.", "Real 4f levels, which are left out, can lie within the gap, and then take the place of a band edge.", "The moments are held in their order, which a real crystal may have lost at 300 K. Another order, even of nearly the same energy, can halve or double a heavy mass.", "Values are capped at 50 mₑ. A heavier mass is only rough, and the interpolation's noise can make it far too light.", "In reality an actinide's 5f bands are much changed by spin–orbit coupling and by correlation, which are left out, so the figures for any edge that is made of them are only a rough guide.", "The remaining notes are on the crystal's structure and ground state.", "Sm is calculated as trivalent, with its 4f electrons held in the core, so their moment and levels are left out. Its PAW file is pslibrary's, regenerated with an added f projector that was set by agreement with VASP.", "Sm's empty 4f level may really lie below the conduction band, and narrow the gap.", "A partly filled 5f shell has several states in r²SCAN, and a calculation can end in one that is up to 0.1 eV per atom above the lowest, with another gap and another ranking of the magnetic orders.", "The ground state's moments on neptunium are the spins alone, without the orbital moments that spin–orbit coupling brings. The real moments on neptunium, and their order, may be quite different, or they may vanish.", "r²SCAN puts the filled 5f levels of neptunium too high and the empty ones too low, so the real gap may be much wider than r²SCAN's.", "The ground state's values with spin–orbit coupling are our DFT code's without it, plus the changes that VASP finds in r²SCAN, since our DFT code can't add it with our PAW files that hold 4f electrons in the core.", "r²SCAN+rVV10 can choose the wrong magnetic order, or give one to a crystal that really has none."], "caution": "Some of these results are doubtful; see the notes after them.", "values": {"electron_mass_mₑ": 4.1, "electron_masses_by_direction_mₑ": {"in the ab plane": 2.8, "along c": "over 50"}, "electron_density_of_states_mass_mₑ": 5.2, "effective_density_of_conduction_states_at_300_K_per_cm3": 3e+20, "distance_to_the_next_conduction_band_of_its_spin_eV": 0.03, "hole_mass_mₑ": 0.42, "hole_masses_by_direction_mₑ": {"in the ab plane": 0.65, "along c": 0.25}, "hole_density_of_states_mass_mₑ": 0.45, "effective_density_of_valence_states_at_300_K_per_cm3": 7.7e+18, "distance_to_the_next_valence_band_of_its_spin_eV": 0.16}, "structure": {"cell": {"a": 8.125, "c": 22.36}, "sites": [["Tl", "9d", 0.5, 0, 0.5], ["Sm", "9e", 0.5, 0, 0], ["Np", "3a", 0, 0, 0], ["S", "6c", 0, 0, 0.2655], ["S", "18h", 0.1612, 0.8388, 0.0662]], "relaxed_in": "r²SCAN+rVV10", "starting_structure": "a calculated one from the Alexandria database"}, "ground_state": {"method": "r²SCAN+rVV10", "program": "our DFT code", "energy_above_hull_meV_per_atom": 31, "magnetic_order_without_4f_moments": "antiferromagnetic", "kind_of_order_is_decided_in_this_method": false}, "notes_on_the_results": {"notes": ["Electrons: 2.80 mₑ in the ab plane and 52 along c, with a harmonic mean of 4.09. Their density-of-states mass, with all bands and valleys, is 5.20 mₑ. At the edge's own wavevector, the next band of its spin lies 0.11 eV higher. Among the states within 0.1 eV of the edge, that vertical distance falls to about 0.03 eV.", "Spin–orbit coupling, which is left out, may take much of so narrow a gap or invert it, which would make these masses false.", "The magnetic cell is twice as large as the crystal's primitive cell. That folds the bands, so the next band can be the same one, brought from another wavevector.", "The remaining notes are on the crystal's structure and ground state.", "The magnetic order is undecided, since the states that were compared may fill their orbitals differently."]}, "run_times": {"this_property": ["Our DFT code, r²SCAN+rVV10 single point with band energies, 6 runs (30 atoms, 60 k-points, spin-polarised): from 2.2 min (bands at 24 k-points) to 16 min (bands at 320 k-points) on 16 vCPUs, summing to 55 min.", "BoltzTraP2, band interpolation and Boltzmann transport (30 atoms, 18 bands, 568 irreducible k-points): 31 s on 4 vCPUs (AMD EPYC).", "Together these used 15 vCPU-hours."]}}